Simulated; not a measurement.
{"property": "hyperfine couplings of a paramagnetic defect, as ESR and ENDOR would see them", "host": "β-Si₃N₄", "formula": "Si3N4", "defect": "C on a site of Si next to Ge on a site of Si", "symbol": "C_Si–Ge_Si", "charge": -1, "spin_S": "1/2", "method": "Every coupling is calculated by DFT, and not measured, in the plane-wave PAW program VASP 6.6.1 (a patched build), with the tensors as in Szász, Hornos, Marsman and Gali (Phys. Rev. B 88, 075202). Each is under its method's name: the screened hybrid HSE06; DD-PBE0, an unscreened hybrid with a share of 1/ε∞ = 0.248 of exact exchange (with ε∞ from r²SCAN in our DFT code); the meta-GGA r²SCAN; or the GGA PBEsol. With less exact exchange a trapped carrier tends to spread further. The cell has 168 sites, on r²SCAN's lattice from our DFT code, with the Γ point alone, a cutoff of 400 eV and the PAW files C, Ge_d_GW, N and Si_GW. The starting structure and the spin came from an earlier search over sites, shapes and spins, in r²SCAN and HSE06 in our DFT code. HSE06 relaxed it at that spin, aiming at forces under 0.05 eV/Å. Each method was then made self-consistent at that one structure and spin, from HSE06's orbitals. The contact term includes VASP's perturbative term for the core's polarisation at C and N, which VASP finds with a GGA's potential in every method. It leaves out the frozen core's polarisation at Ge and Si. The calculation is scalar-relativistic, with no spin–orbit coupling, and so has no g shift and no orbital term. It has no vibrations either. Nuclear spins, moments and abundances are from EasySpin's table, after Stone (IAEA INDC(NDS)-0658 and 0650).", "lab_check": "For nuclei other than transition-metal guests' own, the method passed its check against 73 measured couplings of 45 centres: HSE06's median error in a coupling's size was 7%, with 65 within 30%. DD-PBE0's was 7%, r²SCAN's 10% and PBEsol's 19%. HSE06's median error in 16 measured quadrupole couplings' sizes was 8%, and 58 of 71 centres had the point group of their source's model. Signs weren't checked, and many of the measured values were read from abstracts or from others' tables. Another 8 measured centres have no finished calculation.", "known_error": "In tests in HSE06 on a few centres, the largest coupling of the atom with the most spin changed by up to 7% in a cell twice as large (5 centres, in SiC, AlN, Si₃N₄ and HfO₂), by up to 3% with a higher cutoff and finer grids (9 centres), and by under 1% when relaxed further (10). In the first two of those tests, weaker couplings changed by up to 11% and 6%. All of those were at the Γ point. For five more centres in smaller cells of InGaZnO₄, In₂O₃ and ZnO, three of them at a mean-value point, the higher cutoff and finer grids changed none by over 4%. In narrower gaps the spin reaches further, and the errors are larger: for Se⁺ in Si, in PBEsol, 512 sites on a mesh changed the nearest Si's coupling by about 20%, and a weaker one by over a factor of two. Each PAW file was tested on a few small radicals or free ions, against all-electron X2C in PySCF in the same functional, with the coupling's operator by our own code. Each isotope below has VASP's error in a for the worst test with s-like spin, and for the worst with pure p or d spin, whose a comes from polarisation alone, where there was such a test. Those errors are percentages of the all-electron HSE06 value, and a positive one lies on the side away from zero. With p or d spin, much of r²SCAN's and PBEsol's difference from HSE06 in a is this error in the core's treatment, so b and the atoms' spins compare the functionals more fairly. The field gradients weren't tested in that way. Quadrupole couplings of B, Zn, Ga, Ge and In may be somewhat off. Searching 61 defects again, with three times the random moves, found a lower state at 7 of their 183 stable charges (4%).", "definitions": "Couplings are for H = S·A·I, with the state's whole spin S, and include the sign of the isotope's magnetic moment. The isotropic part a is the contact term. The axial part b is half of the dipolar principal value of largest size, so an axial tensor has a + 2b along its axis and a − b across it. At g = 2, 28.0 MHz splits a line by 1 mT. Vzz is the electric field gradient's principal value of largest size, and η is |Vxx − Vyy|/|Vzz|. In the methods other than HSE06, b and Vzz are from the principal values whose axes lie nearest to HSE06's. An atom's spin is the net spin, in electrons, of all the space that is nearer to it than to any other atom, so a vacancy's is shared among its neighbours. The parts by angular momentum are those within its PAW sphere, which misses much of a diffuse orbital and can take in some of a neighbour's. Places are in Å from the defect's middle. They and the axes are in the Cartesian frame of the primitive cell below. A small v is a vacancy.", "structure_in_HSE06": {"in_words": "One Ge lies on a 4-fold site of Si, with 4 N at 1.81 to 1.88 Å. One C lies 0.54 Å from a 4-fold site of Si, with 3 N at 1.43 to 1.45 Å. Those two atoms are 3.02 Å apart.", "atoms_as_element_x_y_z_spin": ["Ge -1.05 -0.57 -0.93 0.04", "C 1.05 0.57 0.93 0.62", "N -0.18 -0.14 0.68 0.02", "N 2.26 -0.13 0.61 0.06", "N 1.02 1.65 1.90 0.02", "N -0.31 -0.14 -2.53 0.01", "N -1.39 -2.39 -0.94 0.00", "N -2.78 0.10 -0.95 0.01"]}, "spin_on_all_atoms_by_element": {"HSE06": {"C": 0.62, "Ge": 0.04, "N": 0.21, "Si": 0.13}, "DD-PBE0": {"C": 0.62, "Ge": 0.04, "N": 0.21, "Si": 0.13}, "r²SCAN": {"C": 0.62, "Ge": 0.05, "N": 0.2, "Si": 0.13}, "PBEsol": {"C": 0.52, "Ge": 0.05, "N": 0.27, "Si": 0.15}}, "isotopes": {"¹³C": {"I": "1/2", "γ/2π_MHz/T": 10.708, "natural_abundance_percent": 1.07, "tests_on_radicals": {"with s-like spin": {"all_electron_a_in_HSE06_MHz": 288, "VASP's_error_percent": {"HSE06": 1, "r²SCAN": 9, "PBEsol": 5}}, "with pure p spin": {"all_electron_a_in_HSE06_MHz": 83.2, "VASP's_error_percent": {"HSE06": 5, "r²SCAN": 40, "PBEsol": 19}}, "VASP's_error_in_b_in_HSE06_percent": 3}}, "⁷³Ge": {"I": "9/2", "γ/2π_MHz/T": -1.49, "Q_barn": -0.19, "natural_abundance_percent": 7.73, "tests_on_radicals": {"with s-like spin": {"all_electron_a_in_HSE06_MHz": -209, "VASP's_error_percent": {"HSE06": -3, "r²SCAN": -4, "PBEsol": 0}}, "with pure p spin": {"all_electron_a_in_HSE06_MHz": -60.2, "VASP's_error_percent": {"HSE06": -12, "r²SCAN": -18, "PBEsol": 1}}, "VASP's_error_in_b_in_HSE06_percent": -1}}, "²⁹Si": {"I": "1/2", "γ/2π_MHz/T": -8.465, "natural_abundance_percent": 4.6832, "tests_on_radicals": {"with s-like spin": {"all_electron_a_in_HSE06_MHz": -416, "VASP's_error_percent": {"HSE06": 1, "r²SCAN": -5, "PBEsol": 2}}, "with pure p spin": {"all_electron_a_in_HSE06_MHz": -145, "VASP's_error_percent": {"HSE06": 3, "r²SCAN": -15, "PBEsol": 8}}, "VASP's_error_in_b_in_HSE06_percent": -1}}, "¹⁴N": {"I": "1", "γ/2π_MHz/T": 3.078, "Q_barn": 0.02044, "natural_abundance_percent": 99.632, "tests_on_radicals": {"with s-like spin": {"all_electron_a_in_HSE06_MHz": 127, "VASP's_error_percent": {"HSE06": 2, "r²SCAN": 13, "PBEsol": 5}}, "with pure p spin": {"all_electron_a_in_HSE06_MHz": 26.2, "VASP's_error_percent": {"HSE06": 6, "r²SCAN": 67, "PBEsol": 22}}, "VASP's_error_in_b_in_HSE06_percent": 3}}}, "about_the_shells": "No symmetry was imposed on the runs. The approximate point group has those of the crystal's operations that keep the nearby atoms within 0.07 Å (0.2 Å in a flexible network, if its bonds match), and the main spins and their couplings within 15%, in HSE06 or on a mesh if one was run. Spins and tensors are averaged over it, since the supercell and its k-point often have less symmetry than the defect. Where they split like nuclei by more than that, the group found is too low. A shell is the nuclei of one element that lie about as far from the defect's middle and whose principal values match within about 5% of the largest, by symmetry or by chance. Its values are their mean, and its place, neighbours and axis are those of one of them. Only the defect's own atoms, those with the most spin and the most strongly coupled are given, and none that lies nearly as close to the defect's image in the next cell. The values are for one frozen structure, whose spin can be gathered on fewer atoms than ESR finds. A real centre that hops or tunnels between like distortions shows their average, and one on another of the host's sites may differ.", "approximate_point_group": "C1", "shells": [{"nucleus": "¹³C", "count": 1, "role": "the defect's own and the one with the most spin in HSE06", "place_Å": "1.05 0.57 0.93", "neighbours": "3 N at 1.43 to 1.45 Å", "spin_on_each_atom": {"HSE06": 0.616, "DD-PBE0": 0.618, "r²SCAN": 0.622, "PBEsol": 0.521}, "spin_in_its_sphere_in_HSE06": {"s": 0.036, "p": 0.392}, "isotropic_a_MHz": {"HSE06": 161, "DD-PBE0": 161, "r²SCAN": 210, "PBEsol": 106}, "core's_part_of_a_in_HSE06_MHz": -91.2, "axial_b_MHz": {"HSE06": 75.1, "DD-PBE0": 75.4, "r²SCAN": 78.9, "PBEsol": 63.7}, "principal_values_in_HSE06_MHz": [311, 86.4, 85.8], "axis_of_b_in_HSE06": "0.00 -0.58 0.81"}, {"nucleus": "⁷³Ge", "count": 1, "role": "the defect's own", "place_Å": "-1.05 -0.57 -0.93", "from_the_nearest_atom_with_the_most_spin_Å": 3.02, "neighbours": "4 N at 1.81 to 1.88 Å", "spin_on_each_atom": {"HSE06": 0.043, "DD-PBE0": 0.043, "r²SCAN": 0.048, "PBEsol": 0.053}, "spin_in_its_sphere_in_HSE06": {"s": 0.021, "p": 0.02, "d": 0.001}, "isotropic_a_MHz": {"HSE06": -77.0, "DD-PBE0": -76.4, "r²SCAN": -90.7, "PBEsol": -108}, "axial_b_MHz": {"HSE06": -2.47, "DD-PBE0": -2.47, "r²SCAN": -2.55, "PBEsol": -2.51}, "principal_values_in_HSE06_MHz": [-81.9, -74.6, -74.5], "axis_of_b_in_HSE06": "0.43 0.57 0.70", "quadrupole_coupling_eQVzz/h_MHz": {"HSE06": 17.1, "DD-PBE0": 17.1, "r²SCAN": 15.7, "PBEsol": 14.5}, "η_in_HSE06": 0.81}, {"nucleus": "²⁹Si", "count": 1, "place_Å": "0.80 3.40 1.84", "from_the_nearest_atom_with_the_most_spin_Å": 2.99, "neighbours": "4 N at 1.73 to 1.77 Å", "spin_on_each_atom": {"HSE06": 0.022, "DD-PBE0": 0.022, "r²SCAN": 0.023, "PBEsol": 0.024}, "spin_in_its_sphere_in_HSE06": {"s": 0.008, "p": 0.011, "d": 0.002}, "isotropic_a_MHz": {"HSE06": -75.0, "DD-PBE0": -75.0, "r²SCAN": -78.6, "PBEsol": -84.6}, "axial_b_MHz": {"HSE06": -4.17, "DD-PBE0": -4.18, "r²SCAN": -4.17, "PBEsol": -4.12}, "principal_values_in_HSE06_MHz": [-83.4, -70.9, -70.8], "axis_of_b_in_HSE06": "-0.21 0.95 0.22"}, {"nucleus": "²⁹Si", "count": 1, "place_Å": "1.02 0.81 3.41", "from_the_nearest_atom_with_the_most_spin_Å": 2.49, "neighbours": "4 N at 1.72 to 1.74 Å", "spin_on_each_atom": {"HSE06": 0.034, "DD-PBE0": 0.034, "r²SCAN": 0.033, "PBEsol": 0.037}, "spin_in_its_sphere_in_HSE06": {"s": 0.006, "p": 0.009, "d": 0.008}, "isotropic_a_MHz": {"HSE06": -60.2, "DD-PBE0": -60.2, "r²SCAN": -63.8, "PBEsol": -61.5}, "axial_b_MHz": {"HSE06": -3.38, "DD-PBE0": -3.39, "r²SCAN": -3.44, "PBEsol": -3.22}, "principal_values_in_HSE06_MHz": [-67.0, -57.0, -56.6], "axis_of_b_in_HSE06": "-0.03 0.95 -0.31"}, {"nucleus": "²⁹Si", "count": 1, "place_Å": "-1.17 -0.66 2.00", "from_the_nearest_atom_with_the_most_spin_Å": 2.75, "neighbours": "4 N at 1.72 to 1.75 Å", "spin_on_each_atom": {"HSE06": 0.012, "DD-PBE0": 0.012, "r²SCAN": 0.012, "PBEsol": 0.011}, "spin_in_its_sphere_in_HSE06": {"s": 0.005, "p": 0.005, "d": 0.002}, "isotropic_a_MHz": {"HSE06": -45.2, "DD-PBE0": -45.3, "r²SCAN": -44.4, "PBEsol": -39.7}, "axial_b_MHz": {"HSE06": -2.22, "DD-PBE0": -2.23, "r²SCAN": -2.14, "PBEsol": -1.81}, "principal_values_in_HSE06_MHz": [-49.6, -43.1, -42.7], "axis_of_b_in_HSE06": "-0.70 -0.01 0.71"}, {"nucleus": "²⁹Si", "count": 1, "place_Å": "2.14 -1.88 0.50", "from_the_nearest_atom_with_the_most_spin_Å": 2.71, "neighbours": "4 N at 1.73 to 1.75 Å", "spin_on_each_atom": {"HSE06": 0.016, "DD-PBE0": 0.016, "r²SCAN": 0.016, "PBEsol": 0.017}, "spin_in_its_sphere_in_HSE06": {"s": 0.002, "p": 0.005, "d": 0.003}, "isotropic_a_MHz": {"HSE06": -21.6, "DD-PBE0": -21.6, "r²SCAN": -23.4, "PBEsol": -22.3}, "axial_b_MHz": {"HSE06": -2.23, "DD-PBE0": -2.23, "r²SCAN": -2.28, "PBEsol": -2.14}, "principal_values_in_HSE06_MHz": [-26.0, -19.8, -18.9], "axis_of_b_in_HSE06": "0.19 0.77 0.61"}, {"nucleus": "¹⁴N", "count": 1, "place_Å": "1.04 1.89 -1.13", "from_the_nearest_atom_with_the_most_spin_Å": 2.45, "neighbours": "2 Si at 1.63 Å", "spin_on_each_atom": {"HSE06": 0.034, "DD-PBE0": 0.034, "r²SCAN": 0.032, "PBEsol": 0.038}, "spin_in_its_sphere_in_HSE06": {"s": 0.006, "p": 0.016}, "isotropic_a_MHz": {"HSE06": 17.7, "DD-PBE0": 17.7, "r²SCAN": 18.5, "PBEsol": 16.1}, "core's_part_of_a_in_HSE06_MHz": -0.86, "axial_b_MHz": {"HSE06": 1.43, "DD-PBE0": 1.42, "r²SCAN": 1.39, "PBEsol": 1.53}, "principal_values_in_HSE06_MHz": [20.5, 16.3, 16.2], "axis_of_b_in_HSE06": "0.04 -0.53 0.85", "quadrupole_coupling_eQVzz/h_MHz": {"HSE06": 0.88, "DD-PBE0": 0.89, "r²SCAN": 0.82, "PBEsol": 0.72}, "η_in_HSE06": 0.82}, {"nucleus": "¹⁴N", "count": 1, "place_Å": "2.26 -0.13 0.61", "from_the_nearest_atom_with_the_most_spin_Å": 1.44, "neighbours": "1 C at 1.44 Å and 2 Si at 1.75 to 1.76 Å", "spin_on_each_atom": {"HSE06": 0.055, "DD-PBE0": 0.055, "r²SCAN": 0.048, "PBEsol": 0.066}, "spin_in_its_sphere_in_HSE06": {"s": -0.001, "p": 0.016}, "isotropic_a_MHz": {"HSE06": -3.59, "DD-PBE0": -3.69, "r²SCAN": -1.04, "PBEsol": -3.04}, "core's_part_of_a_in_HSE06_MHz": -1.7, "axial_b_MHz": {"HSE06": 2.89, "DD-PBE0": 2.89, "r²SCAN": 2.64, "PBEsol": 2.99}, "principal_values_in_HSE06_MHz": [-6.65, -6.32, 2.19], "axis_of_b_in_HSE06": "0.15 -0.33 0.93", "quadrupole_coupling_eQVzz/h_MHz": {"HSE06": -3.4, "DD-PBE0": -3.41, "r²SCAN": -3.45, "PBEsol": -3.05}, "η_in_HSE06": 0.86}], "agreement_between_methods": {"about": "Each is against HSE06. The overlap is 1 − Σ|s − s′|/Σ(|s| + |s′|) over all atoms, and is 1 where their spins are the same. The counts and the mean are over the shells above that have a principal value of 5 MHz or more in HSE06, and the mean is of the changes' sizes, in the principal value whose axis lies nearest to that of HSE06's largest. DD-PBE0 has nearly HSE06's share of exact exchange in this host, so their agreement is little test.", "DD-PBE0": {"overlap_of_the_atoms'_spins": 1.0, "shells_with_the_same_sign_of_a": "8 of 8", "same_strongest_shell": true, "mean_change_in_the_largest_principal_value_percent": 0}, "r²SCAN": {"overlap_of_the_atoms'_spins": 0.98, "shells_with_the_same_sign_of_a": "8 of 8", "same_strongest_shell": true, "mean_change_in_the_largest_principal_value_percent": 12}, "PBEsol": {"overlap_of_the_atoms'_spins": 0.9, "shells_with_the_same_sign_of_a": "8 of 8", "same_strongest_shell": true, "mean_change_in_the_largest_principal_value_percent": 13}}, "host_crystal": {"space_group": "P6_3/m", "primitive_cell_Å": ["0.0000 0.0000 -2.9061", "3.8027 -6.5865 0.0000", "-7.6055 0.0000 0.0000"], "supercell_matrix": [[0, 2, 1], [0, 1, -1], [-4, -1, 0]], "nearest_image_Å": 13.2}, "run_times": ["a rough start in PBEsol or PBEsol+U, an HSE06 relaxation, and the couplings in HSE06 and then in the three other methods, in VASP (168 atoms): 5,747 s on 16 vCPUs (AMD EPYC)."]}